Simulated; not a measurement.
{"formula": "C12H17NO3", "space_group": "P-1", "property": "Bader charges", "method": {"name": "r²SCAN+rVV10, with Bader's analysis of the density", "program": "our DFT code", "known_error": "In our tests on over 100 crystals, our DFT code's and VASP's mean charges of an element differed by 0.01 e in the median, and by about 0.3 e at most, in perchlorates, where our DFT code's match a calculation with all the electrons."}, "notes": ["Sites are numbered by element in the order of the structure's list, and are given only where an element's atoms differ by 0.05 e or more.", "A Bader charge is not an oxidation state: in a salt it's usually smaller, and in an alloy it also counts how the atoms share the space.", "Our own script averages the atoms' charges, and gives any maximum of the density on a bond between two like atoms of a non-metal or metalloid to those atoms.", "The remaining notes are on the crystal's structure and ground state.", "In a crystal of molecules, the gap in r²SCAN+rVV10 was typically 35 to 45% narrower than by G₀W₀ in our tests."], "values": {"mean_charges_e": {"C": 0.21, "H": 0.08, "O": -1.09, "N": -0.59}, "charges_of_unlike_sites_e": {"C1": -0.03, "C2": -0.05, "C3": -0.04, "C4": -0.03, "C5": -0.04, "C6": 0.32, "C7": 0.54, "C8": -0.05, "C9": 0.36, "C10": -0.03, "C11": 1.61, "C12": -0.02, "H1": 0.02, "H2": 0.06, "H3": 0.03, "H4": 0.05, "H5": 0.06, "H6": 0.03, "H7": 0.02, "H8": 0.05, "H9": 0.07, "H10": 0.08, "H11": 0.07, "H12": 0.04, "H13": 0.07, "H14": 0.05, "H15": 0.63, "H16": 0.0, "H17": 0.01, "O1": -1.24, "O2": -1.21, "O3": -0.83}, "mean_basin_volumes_Å3": {"C": 9.5, "H": 6.5, "O": 16.0, "N": 8.6}}, "structure": {"cell": {"a": 6.81, "b": 9.181, "c": 9.68, "alpha": 78.93, "beta": 89.15, "gamma": 75.39}, "sites": [["C", "2i", 0.0633, 0.1395, 0.2889], ["C", "2i", 0.093, 0.5519, 0.8344], ["C", "2i", 0.0914, 0.7924, 0.1501], ["C", "2i", 0.1156, 0.3877, 0.1833], ["C", "2i", 0.1449, 0.799, 0.733], ["C", "2i", 0.1506, 0.9762, 0.3613], ["C", "2i", 0.1946, 0.2344, 0.2459], ["C", "2i", 0.2245, 0.645, 0.7931], ["C", "2i", 0.257, 0.8787, 0.1418], ["C", "2i", 0.2915, 0.3997, 0.5099], ["C", "2i", 0.3923, 0.2437, 0.5913], ["C", "2i", 0.4453, 0.8011, 0.0719], ["H", "2i", 0.0538, 0.1401, 0.8204], ["H", "2i", 0.0337, 0.9124, 0.3799], ["H", "2i", 0.0702, 0.7638, 0.0477], ["H", "2i", 0.1518, 0.4321, 0.8826], ["H", "2i", 0.1443, 0.3986, 0.4691], ["H", "2i", 0.1973, 0.9953, 0.0811], ["H", "2i", 0.1346, 0.6855, 0.2278], ["H", "2i", 0.2199, 0.4582, 0.1492], ["H", "2i", 0.2202, 0.9749, 0.4629], ["H", "2i", 0.246, 0.8727, 0.7018], ["H", "2i", 0.3854, 0.4321, 0.4228], ["H", "2i", 0.3875, 0.6003, 0.8087], ["H", "2i", 0.2739, 0.4843, 0.5776], ["H", "2i", 0.4121, 0.8065, 0.9611], ["H", "2i", 0.4322, 0.068, 0.2824], ["H", "2i", 0.5017, 0.3197, 0.8778], ["H", "2i", 0.432, 0.1432, 0.9206], ["O", "2i", 0.3199, 0.1346, 0.6156], ["O", "2i", 0.3982, 0.1816, 0.2669], ["O", "2i", 0.4184, 0.7588, 0.3636], ["N", "2i", 0.3175, 0.9063, 0.2784]], "relaxed_in": "r²SCAN+rVV10", "starting_structure": "a measured one from the Crystallography Open Database"}, "ground_state": {"method": "r²SCAN+rVV10", "program": "our DFT code", "energy_above_hull_meV_per_atom": 190, "magnetic_order": "none"}, "notes_on_the_results": {"notes": ["The remaining notes are on the crystal's structure and ground state.", "Its volume ends 10% smaller than in the measured structure from which it began. The calculation leaves out thermal and zero-point expansion."]}, "run_times": {"this_property": ["Our DFT code, r²SCAN+rVV10 single point with Bader charges (66 atoms, 72 k-points): 21 s on 16 vCPUs (AMD EPYC)."]}}